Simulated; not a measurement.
{"formula": "MgCoSi2", "space_group": "Cmcm", "property": "plasma frequency and Fermi velocity", "method": {"name": "r²SCAN", "program": "The DFT code and BoltzTraP2 26.3.1", "known_error": "In our tests on 28 metals, its plasma frequencies missed the measured ones by 13% in the median and were mostly too high, most of all in the magnets Fe and FeSn, at 1.7 and 2.6 times the measured."}, "notes": ["BoltzTraP2 interpolated the bands from 2208 irreducible k-points. The sums over the Fermi surface are at 300 K, without spin–orbit coupling. The plasma frequency is Drude's, unscreened. All electrons are taken to have one mean free path λ, which isn't calculated. Correlations that make electrons heavier are left out.", "The remaining notes are on the crystal's structure and ground state.", "r²SCAN puts the magnetic metals Cr, Fe and Co too low in energy beside many of their compounds, so one that has been made can seem unstable, most of all where that element is among its competing phases."], "values": {"plasma_frequency_eV": 4.74, "rms_fermi_velocity_1e5_m_per_s": 5.93, "resistivity_times_mean_free_path_1e-16_ohm_m2": 13.9, "lowest_plasma_frequency_eV": 3.71, "highest_plasma_frequency_eV": 5.48, "resistivity_times_mean_free_path_along_best_axis_1e-16_ohm_m2": 10.4, "resistivity_times_mean_free_path_along_worst_axis_1e-16_ohm_m2": 20.7}, "structure": {"cell": {"a": 3.616, "b": 8.886, "c": 6.758}, "sites": [["Mg", "4c", 0, 0.0611, 0.25], ["Co", "4c", 0, 0.7825, 0.25], ["Si", "8f", 0, 0.3468, 0.0494]], "relaxed_in": "r²SCAN", "starting_structure": "a calculated one from the Alexandria database"}, "ground_state": {"method": "r²SCAN", "program": "dft", "energy_above_hull_meV_per_atom": 55, "magnetic_order": "none"}, "notes_on_the_results": {"notes": ["The plasma frequency is 5.48 eV along c, 4.85 along a and 3.71 along b, with a root mean square of 4.74. On their own k-mesh, these sums have 0.33 states per eV and atom at the Fermi level.", "The resistivity times λ is 10.4 × 10⁻¹⁶ Ω m² along c, 13.9 along a and 20.7 along b, with a harmonic mean of 13.9."]}, "run_times": {"this_property": ["r²SCAN single point with band energies (8 atoms, 480 k-points, bands at 144 k-points): 15 s on 4 vCPUs (AMD EPYC).", "r²SCAN single point with band energies, 6 runs (8 atoms, 480 k-points): from 7 s (bands at 315 k-points) to 19 s (bands at 2,208 k-points) on 16 vCPUs (AMD EPYC), summing to 66 s.", "BoltzTraP2, band interpolation and Boltzmann transport, 4 runs (8 atoms, 4 bands): from 10 s (144 irreducible k-points) to 47 s (2,208 irreducible k-points) on 4 vCPUs (AMD EPYC), summing to 81 s.", "Together these used 24 vCPU-minutes."]}}